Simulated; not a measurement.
{"property": "binding energies and charge levels of a defect pair", "host": "silicon", "formula": "Si", "space_group": "Fd-3m", "defect": "Au on a site of Si next to an interstitial H", "symbol": "Au_Si–H_i", "method": "The defects' values and the gaps are calculated by DFT, and not measured. The main ones are the hybrid HSE06's, with r²SCAN's beside them where those were obtained. The program is the DFT code, a plane-wave PAW code, at 420 eV, with one mean-value k-point in each supercell. In every functional the cell is held at r²SCAN's lattice, and the host's sites and the distances between them are r²SCAN's. At each charge r²SCAN relaxed many starts in the small cell (sites, bonds made or broken, spins and random moves), and the best of those in the main cell. HSE06 then relaxed the best few at the charges that might be stable, with further starts where a carrier might settle on one atom. In the main cell the lowest states' energies add r²SCAN's change from that k-point to a 2×2×2 mesh. Charged cells have Kumagai and Oba's correction (Phys. Rev. B 89, 195205), by our own code, with the static permittivity. Band edges are the perfect crystal's in the same functional, a hybrid's from a coarse mesh plus r²SCAN's change to a fine one, and they aren't shifted to the measured gap. As a check of the size, r²SCAN's lowest structures were relaxed again in the large cell. There is no spin–orbit coupling, dispersion term or vibrational energy. Each run's spin is collinear and fixed. Open shells with no net spin were tried only on dangling bonds in a covalent crystal, or where some moments had turned over by themselves. Holes on separate anions were mostly tried only with parallel spins, so their net spin is undecided.", "known_error": "Against 60 measured levels of pairs, most of them in Si and none a deep one in an oxide, this method's HSE06 missed by 0.09 eV on average and by at most 0.42, so close levels or spins may be in the wrong order, and 14 of the 60 came out metastable or at or beyond a band's edge. Against 18 measured binding energies HSE06 missed by 0.21 eV on average and by at most 0.74, nearly always binding too strongly. Other functionals' values weren't checked against measurements. Levels in wide-gap oxides and nitrides are probably less sure, since they move with the share of exact exchange. The large cell moved about 95% of r²SCAN's levels and bindings by 0.09 eV or less, though it tends to move a layered host's further. Searching 61 defects again, with three times the random moves, found a lower state in HSE06 for 5 of them, by 0.2 to 0.5 eV, and at 7 of 183 stable charges.", "definitions": "The two parts are nearest neighbours of their kinds of site, and an interstitial lies beside its partner or on an atom beside it. A binding energy is the separate parts' energy less the pair's, so it's positive where they attract. At a fixed charge the parts share it in the cheapest way that their counted states allow, which may leave a hole (h⁺) or an electron (e⁻) to the crystal. At a given Fermi level each has its own stable charge, and electrons come and go at that level. A neutral defect is the lowest of its neutral state and its charged ones with their carriers given to the crystal, at the band's edge or self-trapped. Each charge has the lowest sites, shape and spin that were found for it, so a level may join states on unlike sites. Levels are thermodynamic. Stable charges, structures and unlabelled values are HSE06's. A level at or just beyond an edge is of a localised state, and may lie inside the real gap, above all where HSE06's is too narrow. Another functional's values are for the same charges, from its own valence band, and may lie outside its own gap. They're left out where no such state was obtained in it, or its lowest isn't counted. A state isn't counted if a carrier has over 30% of its weight spread on the far half of the atoms, so shallow, hydrogen-like levels are missing, and such a donor or acceptor shows as charged across the gap. Nor is one in which the host breaks down at an extreme charge, by joining its anions with more holes than the parts bring or by further atoms leaving their sites, though most that have a milder charge's shape do count, as do most pairs with v_O at +2. Such states weren't searched in full. A state's energy is its cell's less the perfect cell's, with its electrons exchanged at the valence band's top and no reservoir for its atoms. Its nearest atoms are in Å from its middle. An atom's moment is the spin in its share of the cell, which can be a neighbour's dangling bond's. A small v is a vacancy.", "notes_with_values_in_HSE06_unless_they_name_another_method": ["Some of these results are doubtful; see the notes after them."], "band_gap_eV": {"HSE06": 1.14, "r2SCAN": 0.77}, "binding_energies": {"at_fixed_charge": [{"reaction": "Au_Si(0) + H_i(+1) → Au_Si–H_i(+1)", "binding_eV": {"HSE06": 0.79, "r2SCAN": 0.8, "r2SCAN_in_the_large_cell": 0.84}}, {"reaction": "Au_Si(-1) + H_i(+1) → Au_Si–H_i(0)", "binding_eV": {"HSE06": 1.27, "r2SCAN": 1.25, "r2SCAN_in_the_large_cell": 1.25}}, {"reaction": "Au_Si(0) + H_i(-1) → Au_Si–H_i(-1)", "binding_eV": {"HSE06": 1.55, "r2SCAN": 1.4, "r2SCAN_in_the_large_cell": 1.41}}, {"reaction": "Au_Si(-1) + H_i(-1) → Au_Si–H_i(-2)", "binding_eV": {"HSE06": 1.23, "r2SCAN": 1.11, "r2SCAN_in_the_large_cell": 1.11}}], "by_fermi_level_in_HSE06": [{"fermi_level": "the valence band's top", "reaction": "Au_Si(+1) + H_i(+1) + e⁻ → Au_Si–H_i(+1)", "binding_eV": {"HSE06": 0.6}}, {"fermi_level": "mid-gap", "reaction": "Au_Si(0) + H_i(+1) + e⁻ → Au_Si–H_i(0)", "binding_eV": {"HSE06": 1.16}}, {"fermi_level": "the conduction band's bottom", "reaction": "Au_Si(-1) + H_i(-1) → Au_Si–H_i(-2)", "binding_eV": {"HSE06": 1.23}}], "between_neutral_defects_in_HSE06": {"binding_eV": {"HSE06": 1.54}, "with_their_carriers_in_the_crystal": []}}, "stable_charges_in_HSE06": [1, 0, -1, -2], "charge_transition_levels": [{"transition": "(+1/0)", "above_valence_band_eV": {"HSE06": 0.2, "r2SCAN": 0.07, "r2SCAN_in_the_large_cell": 0.11}, "below_conduction_band_in_HSE06_eV": 0.94}, {"transition": "(0/-1)", "above_valence_band_eV": {"HSE06": 0.64, "r2SCAN": 0.45, "r2SCAN_in_the_large_cell": 0.44}, "below_conduction_band_in_HSE06_eV": 0.51}, {"transition": "(-1/-2)", "above_valence_band_eV": {"HSE06": 1.0, "r2SCAN": 0.81, "r2SCAN_in_the_large_cell": 0.81}, "below_conduction_band_in_HSE06_eV": 0.15}], "levels_at_or_just_beyond_an_edge_in_HSE06": [{"transition": "(+2/+1)", "above_valence_band_eV": {"HSE06": -0.08, "r2SCAN": -0.18, "r2SCAN_in_the_large_cell": -0.1}, "below_conduction_band_in_HSE06_eV": 1.22}], "parts_alone": {"Au_Si": {"stable_charges_in_HSE06": [1, 0, -1], "charge_transition_levels": [{"transition": "(+1/0)", "above_valence_band_eV": {"HSE06": 0.19, "r2SCAN": 0.08, "r2SCAN_in_the_large_cell": 0.1}, "below_conduction_band_in_HSE06_eV": 0.96}, {"transition": "(0/-1)", "above_valence_band_eV": {"HSE06": 0.68, "r2SCAN": 0.52, "r2SCAN_in_the_large_cell": 0.51}, "below_conduction_band_in_HSE06_eV": 0.46}], "levels_at_or_just_beyond_an_edge_in_HSE06": [{"transition": "(+2/+1)", "above_valence_band_eV": {"HSE06": -0.08, "r2SCAN": -0.15, "r2SCAN_in_the_large_cell": -0.1}, "below_conduction_band_in_HSE06_eV": 1.23}, {"transition": "(-1/-2)", "above_valence_band_eV": {"HSE06": 1.18, "r2SCAN": 0.94, "r2SCAN_in_the_large_cell": 0.93}, "below_conduction_band_in_HSE06_eV": -0.04}]}, "H_i": {"stable_charges_in_HSE06": [1, -1], "charge_transition_levels": [{"transition": "(+1/-1)", "above_valence_band_eV": {"HSE06": 0.8, "r2SCAN": 0.56, "r2SCAN_in_the_large_cell": 0.56}, "below_conduction_band_in_HSE06_eV": 0.35}], "levels_of_metastable_charges_between": [{"transition": "(+1/0)", "above_valence_band_eV": {"HSE06": 0.95, "r2SCAN": 0.62, "r2SCAN_in_the_large_cell": 0.59}, "below_conduction_band_in_HSE06_eV": 0.2}, {"transition": "(0/-1)", "above_valence_band_eV": {"HSE06": 0.64, "r2SCAN": 0.5, "r2SCAN_in_the_large_cell": 0.52}, "below_conduction_band_in_HSE06_eV": 0.5}]}}, "states": [{"method": "HSE06, with r²SCAN's change to the finer mesh in its energy", "charge": 2, "stable_for_fermi_levels_eV": null, "net_spin_μB": 0, "structure": "One Au lies on a 4-fold site of Si, with 1 H at 1.75 Å and 4 Si at 2.37 to 2.63 Å. One H lies between the sites, with 1 Si at 1.63 Å and 1 Au at 1.75 Å. Those two atoms are 1.75 Å apart.", "energy_eV": {"HSE06": -12529.673}, "of_which_Kumagai_Oba_correction_eV": 0.454}, {"method": "HSE06, with r²SCAN's change to the finer mesh in its energy", "charge": 1, "stable_for_fermi_levels_eV": [0.0, 0.2], "net_spin_μB": 1, "structure": "One Au lies on a 4-fold site of Si, with 1 H at 1.73 Å and 4 Si at 2.36 to 2.60 Å. One H lies between the sites, with 1 Si at 1.65 Å and 1 Au at 1.73 Å. Those two atoms are 1.73 Å apart. Its largest moments, in μB, are 0.24 on Si and 0.15 on Au.", "energy_eV": {"HSE06": -12529.748}, "of_which_Kumagai_Oba_correction_eV": 0.14, "nearest_atoms": ["Au -0.12 0.57 -0.64", "H 0.12 -0.57 0.64", "Si -1.43 -1.07 0.90", "Si -1.33 1.92 -2.16", "Si -0.02 -2.36 2.22", "Si 1.47 1.92 0.71", "Si 1.39 -0.84 -2.09", "Si 1.36 -0.87 3.44", "Si 2.73 0.50 2.08", "Si 1.35 -3.59 0.73", "Si 2.68 -2.17 -0.62"], "next_state_found": {"method": "HSE06, with r²SCAN's change to the finer mesh in its energy", "higher_by_eV": {"HSE06": 0.13}, "net_spin_μB": 1, "structure": "One H lies between the sites, with 1 Si at 1.49 Å. One Au lies 0.66 Å from a 4-fold site of Si, with 1 H at 1.90 Å and 3 Si at 2.40 to 2.43 Å. Those two atoms are 1.90 Å apart. Its largest moments, in μB, are 0.22 on Si, 0.16 on Si and 0.14 on Au."}}, {"method": "HSE06, with r²SCAN's change to the finer mesh in its energy", "charge": 0, "stable_for_fermi_levels_eV": [0.2, 0.64], "net_spin_μB": 2, "structure": "One Au lies on a 4-fold site of Si, with 1 H at 1.71 Å and 4 Si at 2.36 to 2.55 Å. One H lies between the sites, with 1 Si at 1.69 Å and 1 Au at 1.71 Å. Those two atoms are 1.71 Å apart. Its largest moments, in μB, are 0.32 on Au, 0.28 on Si, 0.28 on Si, 0.12 on Si and 0.10 on Si.", "energy_eV": {"HSE06": -12529.549}, "of_which_Kumagai_Oba_correction_eV": 0, "nearest_atoms": ["Au -0.15 0.60 -0.60", "H 0.15 -0.60 0.60", "Si -1.47 -0.95 0.95", "Si -1.38 2.02 -2.02", "Si -0.07 -2.27 2.26", "Si 1.36 -0.78 -2.01", "Si 1.36 2.01 0.78", "Si 1.31 -0.79 3.50", "Si 1.31 -3.50 0.79", "Si 2.67 0.59 2.12", "Si 2.67 -2.12 -0.59"], "next_state_found": {"method": "HSE06, with r²SCAN's change to the finer mesh in its energy", "higher_by_eV": {"HSE06": 0.03}, "net_spin_μB": 0, "structure": "One Au lies on a 4-fold site of Si, with 1 H at 1.69 Å and 4 Si at 2.36 to 2.52 Å. One H lies between the sites, with 1 Au at 1.69 Å and 1 Si at 1.73 Å. Those two atoms are 1.69 Å apart."}}, {"method": "HSE06, with r²SCAN's change to the finer mesh in its energy", "charge": -1, "stable_for_fermi_levels_eV": [0.64, 1.0], "net_spin_μB": 1, "structure": "One Au lies on a 4-fold site of Si, with 1 H at 1.62 Å and 4 Si at 2.39 to 2.45 Å. One H lies between the sites, with 1 Au at 1.62 Å and 6 Si at 2.40 to 2.77 Å. Those two atoms are 1.62 Å apart. Its largest moments, in μB, are 0.21 on Si, 0.17 on Au and 0.16 on Si.", "energy_eV": {"HSE06": -12528.914}, "of_which_Kumagai_Oba_correction_eV": 0.051, "nearest_atoms": ["Au -0.42 0.48 -0.50", "H 0.42 -0.48 0.50", "Si -1.75 1.86 -1.92", "Si -1.92 -0.88 0.81", "Si 1.04 1.98 0.74", "Si 1.02 -0.79 -2.03", "Si -0.51 -2.19 2.13", "Si 2.31 0.59 2.12", "Si 2.30 -2.16 -0.63", "Si 0.91 -0.80 3.44", "Si 0.91 -3.49 0.75", "Si 3.64 -0.80 0.75"], "next_state_found": {"method": "HSE06, with r²SCAN's change to the finer mesh in its energy", "higher_by_eV": {"HSE06": 0.19}, "net_spin_μB": 1, "structure": "One H lies between the sites, with 1 Si at 1.49 Å. One Au lies 0.63 Å from a 4-fold site of Si, with 1 H at 1.87 Å and 3 Si at 2.34 to 2.38 Å. Those two atoms are 1.87 Å apart. Its largest moments, in μB, are 0.20 on Si, 0.18 on Au and 0.18 on Si."}}, {"method": "HSE06, with r²SCAN's change to the finer mesh in its energy", "charge": -2, "stable_for_fermi_levels_eV": [1.0, 1.14], "net_spin_μB": 0, "structure": "One Au lies on a 4-fold site of Si, with 1 H at 1.61 Å and 4 Si at 2.38 to 2.40 Å. One H lies between the sites, with 1 Au at 1.61 Å and 6 Si at 2.49 to 2.68 Å. Those two atoms are 1.61 Å apart.", "energy_eV": {"HSE06": -12527.919}, "of_which_Kumagai_Oba_correction_eV": 0.3, "nearest_atoms": ["Au 0.46 -0.48 -0.45", "H -0.46 0.48 0.45", "Si 1.83 -1.86 -1.82", "Si 2.00 0.80 0.86", "Si -0.85 0.81 -1.99", "Si -0.83 -2.03 0.85", "Si -2.18 2.15 -0.60", "Si 0.62 2.15 2.19", "Si -2.17 -0.64 2.18", "Si -0.80 3.46 0.81", "Si -3.50 0.77 0.81", "Si -0.80 0.77 3.51"], "next_state_found": {"method": "HSE06", "higher_by_eV": {"HSE06": 0.36}, "net_spin_μB": 0, "structure": "One H lies between the sites, with 1 Si at 1.49 Å. One Au lies 0.66 Å from a 4-fold site of Si, with 1 H at 1.86 Å and 3 Si at 2.34 Å. Those two atoms are 1.86 Å apart."}}], "search": {"charges_tried": [-4, -3, -2, -1, 0, 1, 2, 3, 4], "r2SCAN_relaxations_in_the_small_cell": 506, "r2SCAN_relaxations_in_the_main_cell": 59, "HSE06_relaxations": 23}, "host_crystal": {"lattice": "relaxed in r²SCAN", "primitive_cell_Å": ["0.0000 2.7221 -2.7221", "-2.7221 -2.7221 0.0000", "0.0000 2.7221 2.7221"], "atoms_Å": ["Si -2.0415 0.6805 -2.0416", "Si -0.6805 2.0416 2.0416"], "static_permittivity_in_r2SCAN_xx_yy_zz": [11.7, 11.7, 11.7], "supercells": {"small": {"atoms": 64, "nearest_image_Å": 10.9}, "main": {"atoms": 216, "nearest_image_Å": 16.3, "matrix": [[-3, -6, -3], [-3, 0, 3], [-3, 0, -3]], "k_point": [0.23, -0.23, -0.25]}, "large": {"atoms": 512, "nearest_image_Å": 21.8}}}, "notes_on_the_results": {"notes_with_values_in_HSE06_unless_they_name_another_method": ["Au_Si–H_i(0) has another spin within 0.1 eV, so its spin is undecided.", "Au_Si(+1) has another spin within 0.1 eV, so its spin is undecided.", "Au_Si(0) has another spin within 0.1 eV, so its spin is undecided.", "Au_Si(-1) has another spin within 0.1 eV, so its spin is undecided."]}, "run_times": ["search of many r²SCAN relaxations, four at a time, in the small cell, 14 runs (64 to 65 atoms): 618 to 1,202 s each on 16 vCPUs (AMD EPYC).", "r²SCAN relaxation, in the main cell, 60 runs: 70 to 999 s each on 8 vCPUs (AMD EPYC).", "HSE06 band edges, in the primitive cell (2 atoms): 7 s on 32 vCPUs (AMD EPYC).", "r²SCAN band edges, in the primitive cell, 2 runs (2 atoms): 6 to 14 s each on 32 vCPUs (AMD EPYC).", "HSE06 relaxation, in the main cell, 24 runs: 7 to 43 s each on one H100.", "r²SCAN single point, in the main cell on 2×2×2 k-points, 22 runs: 87 to 397 s each on 16 vCPUs (AMD EPYC).", "r²SCAN single point, in the main cell, 9 runs: 67 to 167 s each on 8 vCPUs (AMD EPYC).", "r²SCAN relaxation, in the large cell: 113 s on 32 vCPUs (AMD EPYC).", "r²SCAN relaxation, in the large cell, 5 runs: 10 to 37 s each on one H100."]}